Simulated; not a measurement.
{"material": "anatase TiO₂ with 1 Ca for Ti and 2 interstitial H in 8 formula units, in the lowest arrangement found, stress-free", "wanted": "its permittivity, soft modes and gap, as a capacitor's dielectric", "series": ["anatase TiO₂ with 1 Ca for Ti in 8 formula units, made neutral, in the lowest arrangement found, stress-free: what makes it neutral changes", "anatase TiO₂ with 1 M for Ti and 2 interstitial H in 8 formula units, in the lowest arrangement found, stress-free: M changes", "anatase TiO₂ with n times 1 Ca for Ti and 2 interstitial H, in the lowest arrangement found, stress-free: the share changes"], "method": "Plane-wave PAW DFT in VASP 6.6.1 (a patched build, r10), at 0 K and without spin, in a neutral periodic cell, Ti₇CaH₂O₁₆. It has a cutoff of 600 eV, mostly the GW potentials, a correction for Pulay stress, and 8 k-points, moved a quarter of a step off Γ. The learned potential PET-MAD relaxed all 78 distinct arrangements of the added and missing atoms. It then searched for distortions from 222 shaken starts, and PBEsol relaxed its lowest 6 minima and went on from the lowest. The arrangements had two searches, of which the second and longer favoured symmetric ones, and replaced the first only if PBEsol put it 3 meV per formula unit lower. Each functional relaxed the atoms and the lattice itself, and went on downhill wherever a vibration at Γ was unstable, alone or with a strain, whose stiffness was taken from the learned potential. So only distortions with this cell's period were tried. Force constants are by central differences: along all 75 directions in PBEsol, and along the soft and polar ones (17 in r²SCAN+rVV10 and 23 in the LDA) in the others, with PBEsol's between the rest. Optical permittivities and Born charges are by perturbation theory, which VASP doesn't have for meta-GGAs. So each permittivity that is labelled r²SCAN+rVV10 has that functional's structure and forces, but PBEsol's optical part and Born charges on that structure. For fields of 1 MV/cm, the atoms are relaxed at fixed strain under the field's forces on their zero-field Born charges, with the symmetry that the field leaves. Gaps are on a finer mesh through Γ. A hybrid's is for the r²SCAN+rVV10 structure, as PBEsol's gap there plus the hybrid's change from it on a coarse mesh. The dielectric-dependent hybrid is PBE0 with its share of exact exchange set to 1 over PBEsol's mean optical permittivity there.", "definitions": "Permittivities are relative and at fixed strain, for one domain with classical ions at 0 K, and have no part from moving walls, hopping defects or carriers. a, b and c are the conventional axes of the ideal anatase structure, as this cell deforms them. Where it shears them, values along a, b and c are along the three perpendicular directions that lie nearest to them. A mean is a third of the trace. A numerical range is for every force constant being 0.1 eV/Å² stiffer or softer, and a permittivity is given as over a value where a direction that carries a dipole is too flat to resolve. The permittivity between two fields is the change in electric displacement over the change in field, each applied to the relaxed cell. An axis's soft mode is the lowest transverse vibration that gives at least a tenth of the ions' permittivity along it, or else the one that gives most. Where several give about a tenth, a slight change in the forces can change which that is. A negative frequency is an imaginary one. A polar distortion is one that allows a polarisation which the ions on their ideal sites wouldn't, and may be only a dopant's off-centring. Shifts are from the nearest ideal sites, less the anions' mean shift. Their polarisation has no part from the electrons, and includes that of the atoms that move around a dopant or vacancy, which isn't ferroelectricity. Space groups hold within 0.012 Å, and coordinations are Hoppe's effective ones. A cell's framework is the bonds of the cations on Ti's sites, up to 1.3 times each one's mean length. The cell counts as its phase while it keeps most of the ideal framework's bonds, gains few others, and keeps roughly its shape, so it may be tilted, distorted, or rebuilt around a dopant.", "known_errors": ["Against measurements, where the first method is judged by marks that were set beforehand. In these checks alone, a cell with any polar distortion counts as having a 1/ε of 0, since none of the measured crystals is ferroelectric.", "1/ε of rutile, anatase, SnO₂ and GeO₂ at room temperature, in r²SCAN+rVV10, PBEsol and the LDA: 7 values are off by a mean 27%, 31% and 21%, or with signs −23%, −31% and −19% (mark 20%). That misses.", "1/ε of rutile, titanates and BaZrO₃ under 50 K, in r²SCAN+rVV10, PBEsol and the LDA: 6 values are off by a mean 32%, 49% and 31%, or with signs −27%, −49% and −2.7% (mark 20%). That misses.", "1/ε between undoped oxides or their axes, in r²SCAN+rVV10, PBEsol and the LDA: 20 changes are off by 23%, 24% and 26% of their mean size (mark 50%); the sign is right in 20, 20 and 20 of 20 (mark 80%). That passes. Scored again afterwards, with each polar cell's own permittivity: 20 changes are off by 24%, 26% and 26% of their mean size; the sign is right in 20, 19 and 20 of 20.", "1/ε with doping or alloying, in rutile, perovskites and MgO, where Al in rutile has only a sign, in r²SCAN+rVV10, PBEsol and the LDA: 7 changes are off by 132%, 122% and 136% of their mean size (mark 50%); the sign is right in 8, 5 and 7 of 10 (mark 80%). That misses. Scored again afterwards, with each polar cell's own permittivity: 7 changes are off by 62%, 72% and 63% of their mean size; the sign is right in 8, 6 and 7 of 10.", "SrTiO₃'s permittivity between ±1 MV/cm at room temperature, from a fit that is probably extrapolated, and which of two directions in rutile a field lowers more, in r²SCAN+rVV10, PBEsol and the LDA: 1 value is off by 39%, 54% and 17%, or with signs 39%, 54% and 17% (mark 30%); the sign is right in 1, 1 and 1 of 1 (mark 100%). That misses.", "Undoped oxides' soft modes at room temperature, in r²SCAN+rVV10, PBEsol and the LDA: 11 values are off by a mean 17%, 27% and 15%, or with signs −14%, −27% and −9% (mark 15%). That misses.", "Undoped oxides' lattice constants at room temperature, in r²SCAN+rVV10, PBEsol and the LDA: 12 values are off by a mean 0.2%, 0.3% and 1.2%, or with signs −0.2%, −0.3% and −1.2% (mark 0.5%). That passes.", "Undoped oxides' optical permittivity, which for the first method is PBEsol's on its structure, in r²SCAN+rVV10, PBEsol and the LDA: 7 values are off by a mean 15%, 16% and 15%, or with signs 15%, 16% and 15% (mark 10%). That misses.", "Undoped oxides' gaps, mostly optical ones, in HSE06, the dielectric-dependent hybrid, r²SCAN+rVV10, PBEsol and the LDA: 18 values are off by a mean 8%, 6%, 29%, 42% and 40%, or with signs −2.6%, 3.0%, −29%, −42% and −40% (mark 10%); 11 changes are off by 38%, 20%, 38%, 48% and 43% of their mean size (mark 50%); the sign is right in 10, 11, 10, 9 and 10 of 11 (mark 80%). That passes.", "A ferroelectric cell's permittivity is that of one frozen domain. So a dopant or strain that makes it more polar can lower it here, and yet raise it at room temperature, by bringing the Curie point nearer. No such permittivity has a check against measurements.", "A finer k-mesh moved a soft mode's force constant by up to 0.1 eV/Å² in rutile, anatase and SrTiO₃, which is about 3% of a permittivity of 100, and 30% of one of 1,000. Equivalent axes can differ by as much. Four cases were repeated whole on finer meshes, which moved their gaps by under 1%.", "In the first 63 repeats in Quantum ESPRESSO, with other potentials, PBEsol's 1/ε differed by a median 3%. Soft crystals differed more: KTaO₃'s permittivity was about 330 here and 2,500 there, and BaO's 109 and 75.", "A doped cell is one arrangement, and not an average over them. So the arrangement, and the cell's shape, can decide the sign of a change, and of a trend with the share.", "The learned potential slightly favours polar forms. Of the first 135 cells that were searched again from another seed, two ended lower, by 1 and 4 meV per formula unit. "], "doubts": ["Some of these results are doubtful; see the notes after them."], "static_permittivity_along_a_b_c": {"r²SCAN+rVV10": [42.5, 35.5, 22.2], "PBEsol": [46.1, 37.4, 23.3], "LDA": [34.6, 33.5, 21.7]}, "mean_static_permittivity": {"r²SCAN+rVV10": 33.4, "PBEsol": 35.6, "LDA": 29.9}, "principal_static_permittivities": {"r²SCAN+rVV10": [21.9, 35.3, 43.1], "PBEsol": [22.9, 37.1, 46.7], "LDA": [21.3, 33.1, 35.4]}, "optical_permittivity_along_a_b_c": {"PBEsol on the r²SCAN+rVV10 structure": [5.75, 5.96, 5.43], "PBEsol": [5.74, 5.96, 5.43], "LDA": [5.86, 6.05, 5.49]}, "along a (the most polarisable axis in PBEsol)": {"static_permittivity's_numerical_range": {"r²SCAN+rVV10": [41.5, 43.7], "PBEsol": [44.8, 47.6], "LDA": [34.1, 35.2]}, "permittivity_between_fields_of_±1_MV_per_cm": {"r²SCAN+rVV10": 41.8, "PBEsol": 44.8, "LDA": 34.4}, "polarisation_gained_in_each_field_uC_per_cm2": {"r²SCAN+rVV10": [3.53, 3.69], "PBEsol": [3.74, 4.03], "LDA": [2.96, 2.96]}, "energy_stored_in_each_field_J_per_cm3": {"r²SCAN+rVV10": [1.73, 1.84], "PBEsol": [1.81, 1.99], "LDA": [1.47, 1.48]}}, "soft_mode_along_a_b_c_per_cm": {"r²SCAN+rVV10": [132, 270, 268], "PBEsol": [115, 263, 259], "LDA": [148, 285, 265]}, "its_share_of_the_ions'_permittivity": {"r²SCAN+rVV10": [0.23, 0.14, 0.23], "PBEsol": [0.25, 0.15, 0.25], "LDA": [0.2, 0.09, 0.2]}, "the_cell's_lowest_and_highest_optical_vibration_per_cm": {"PBEsol": [64, 3377]}, "gap_eV": {"r²SCAN+rVV10": 2.64, "PBEsol": 2.25, "LDA": 2.3, "HSE06": 3.82, "dielectric-dependent hybrid": 3.86}, "dielectric-dependent_hybrid's_share_of_exact_exchange": 0.175, "space_group": {"r²SCAN+rVV10": "P1, with a polar distortion", "PBEsol": "P1, with a polar distortion", "LDA": "P1, with a polar distortion"}, "a_b_c_A": {"r²SCAN+rVV10": [3.81, 3.728, 10.24], "PBEsol": [3.807, 3.72, 10.247], "LDA": [3.756, 3.679, 10.174]}, "angles_deg": {"r²SCAN+rVV10": [89.8, 90.5, 90.0], "PBEsol": [89.9, 90.6, 89.9], "LDA": [89.8, 90.6, 89.9]}, "volume_per_formula_unit_A3": {"r²SCAN+rVV10": 36.36, "PBEsol": 36.28, "LDA": 35.15}, "mean_polar_shift_of_Ti_along_a_b_c_A": {"r²SCAN+rVV10": [-0.039, -0.003, 0.044], "PBEsol": [-0.039, -0.003, 0.045], "LDA": [-0.037, 0.003, 0.05]}, "polarisation_of_the_ions'_shifts_by_formal_charges_uC_per_cm2": {"r²SCAN+rVV10": 7.5, "PBEsol": 7.6, "LDA": 8.7}, "what_explains_them_in_r²SCAN+rVV10": {"by_element": {"Ti": {"mean_bond_A": 1.931, "shortest_bond_A": 1.796, "coordination": 5.5, "largest_shift_A": 0.22, "mean_PBEsol_born_charge_along_a_b_c_e": [5.86, 6.12, 5.39]}, "Ca": {"mean_bond_A": 2.307, "shortest_bond_A": 2.233, "coordination": 5.8, "largest_shift_A": 0.08, "mean_PBEsol_born_charge_along_a_b_c_e": [2.5, 2.45, 2.73]}, "O": {"largest_shift_A": 0.91, "mean_PBEsol_born_charge_along_a_b_c_e": [-2.79, -2.91, -2.57]}, "H": {"mean_bond_A": 0.976, "shortest_bond_A": 0.972, "coordination": 1.0, "largest_shift_A": 0.77, "mean_PBEsol_born_charge_along_a_b_c_e": [0.59, 0.68, 0.31]}}, "framework's_bonds": {"ideal": 48, "lost": 1, "new": 0}, "valence_edge": {"over_the_mean_potential_at_the_oxygen_cores_eV": 122.44, "elements'_shares": {"O": 0.97}}, "conduction_edge": {"over_the_mean_potential_at_the_oxygen_cores_eV": 125.08, "elements'_shares": {"Ti": 0.97}}}, "changes": {"from": "anatase TiO₂, stress-free", "1000 over the mean static permittivity": {"r²SCAN+rVV10": 8.9, "PBEsol": 8.8, "LDA": 11.0, "methods_agree_on_the_sign": "yes"}, "the permittivity between fields of ±1 MV/cm along the most polarisable axis": {"r²SCAN+rVV10": -15.5, "PBEsol": -17.8, "LDA": -18.7, "methods_agree_on_the_sign": "yes"}, "the gap, in eV": {"r²SCAN+rVV10": 0.09, "PBEsol": 0.11, "LDA": 0.19, "HSE06": 0.13, "dielectric-dependent hybrid": 0.36, "methods_agree_on_the_sign": "yes"}}, "r²SCAN+rVV10_structure": {"cell_A": [[3.812, 3.73, -0.01], [3.809, -3.727, -0.026], [0.041, -0.022, -10.24]], "fractional_positions": {"Ti": "0.9833 0.4993 0.5116; 0.4932 0.9910 0.5205; 0.2409 0.2430 0.2296; 0.9776 0.9869 0.9858; 0.2386 0.7484 0.7466; 0.7549 0.2531 0.7467; 0.4990 0.5087 0.9830", "Ca": "0.7321 0.7476 0.2514", "O": "0.0310 0.4503 0.3274; 0.9766 0.5203 0.7068; 0.0142 0.0157 0.7915; 0.4402 0.0424 0.3280; 0.3178 0.1690 0.0143; 0.3212 0.3271 0.5276; 0.5143 0.9822 0.7120; 0.9897 0.0348 0.1681; 0.2137 0.7965 0.5533; 0.2066 0.7068 0.9428; 0.4846 0.4866 0.7862; 0.7915 0.2199 0.5535; 0.7042 0.7819 0.0105; 0.7125 0.7216 0.4771; 0.7794 0.2800 0.9434; 0.4478 0.4951 0.1664", "H": "0.4471 0.4532 0.5119; 0.4483 0.0386 0.0038"}}, "notes_on_the_results": {"doubts": ["In r²SCAN+rVV10 and PBEsol the cell is polar, so its permittivity may be a frozen ferroelectric's, and far from that at room temperature."]}, "run_times": ["a search with the learned potential PET-MAD (26 atoms): 189 s on 16 vCPUs (Intel Xeon).", "a search with the learned potential PET-MAD (26 atoms): 277 s on 32 vCPUs (AMD EPYC).", "PBEsol relaxation in VASP, 7 runs (26 atoms): 189 to 1,100 s each on 16 vCPUs (AMD EPYC, Intel Xeon).", "PBEsol forces on displaced atoms in VASP, 7 runs (26 atoms): 885 to 1,375 s each on 16 vCPUs (AMD EPYC, Intel Xeon).", "r²SCAN+rVV10 relaxation in VASP (26 atoms): 994 s on 16 vCPUs (AMD EPYC).", "PBEsol permittivity and Born charges by perturbation theory in VASP, 2 runs (26 atoms): 636 to 800 s each on 16 vCPUs (AMD EPYC, Intel Xeon).", "r²SCAN+rVV10 forces on displaced atoms in VASP, 5 runs (26 atoms): 894 to 1,318 s each on 16 vCPUs (AMD EPYC).", "r²SCAN+rVV10 relaxation under constant forces in VASP, 2 runs (26 atoms): 720 to 863 s each on 16 vCPUs (AMD EPYC).", "r²SCAN+rVV10 levels on a fine mesh in VASP (26 atoms): 505 s on 16 vCPUs (AMD EPYC).", "PBEsol relaxation under constant forces in VASP, 2 runs (26 atoms): 250 to 256 s each on 16 vCPUs (AMD EPYC).", "PBEsol levels on a fine mesh in VASP, 2 runs (26 atoms): 272 to 370 s each on 16 vCPUs (AMD EPYC).", "LDA relaxation in VASP (26 atoms): 256 s on 16 vCPUs (AMD EPYC).", "LDA forces on displaced atoms in VASP, 6 runs (26 atoms): 93 to 1,080 s each on 16 vCPUs (AMD EPYC).", "LDA permittivity and Born charges by perturbation theory in VASP (26 atoms): 590 s on 16 vCPUs (Intel Xeon).", "LDA relaxation under constant forces in VASP, 2 runs (26 atoms): 150 to 155 s each on 16 vCPUs (AMD EPYC).", "LDA levels on a fine mesh in VASP (26 atoms): 252 s on 16 vCPUs (AMD EPYC).", "HSE06 single point in VASP (26 atoms): 549 s on 32 vCPUs (Intel Xeon).", "dielectric-dependent hybrid single point in VASP (26 atoms): 557 s on 32 vCPUs (Intel Xeon)."]}